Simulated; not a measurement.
{"property": "adsorption energy beyond DFT", "adsorbate": "AcOH", "adsorbate_name": "acetic acid", "adsorbate_formula": "C2H4O2", "surface": "bare cubic TaN(100), distorted", "series": ["Adsorption of the carboxylic acids, RCOOH, on bare cubic TaN(100), distorted, changing the group R", "Adsorption of AcOH on the bare (100) faces of cubic nitrides and carbides, changing the compound"], "definition": "The energy of the slab with one adsorbate, less those of the relaxed clean slab and the free adsorbate, so that a negative one means binding. It has no zero-point, thermal or spin–orbit term.", "slab": "The slab was cut from the bulk crystal, with 3 atomic layers. The lowest is held at the bulk's places. The best arrangements from annealing with the learned potential PET-MAD-S were at most 0.01 eV lower in DFT. Its cell has 48 Ta and 48 N, and one adsorbate on one side, which is 0.65 per nm².", "structures": "A value beyond DFT is from single points on r²SCAN+rVV10's lattice and structures, and not at its own minimum. The structure with the adsorbate is the lowest found in which it stays whole, from poses that learned potentials proposed. 2 of its O are each bonded to 1 Ta of the surface; 1 of its C is bonded to 1 N of the surface.", "methods": {"RPA": "Exact exchange and the RPA's correlation on PBEsol's orbitals, with PAW, cutoffs of 570 eV for the orbitals and 200 eV for the response, and the DFT code's own corrections for that cutoff and for the mesh. It takes the whole slab, without spin, in a cell 22 Å high, with a shifted 2×2 mesh, and the free adsorbate in a box. The slab has Fermi–Dirac smearing of 0.1 eV.", "the functionals": "Plane-wave PAW DFT, with a dipole correction and Gaussian smearing of 0.2 eV, extrapolated to none. r²SCAN+rVV10 relaxed the slabs at a cutoff of 570 eV with a Γ-centred 3×3 mesh. rev-vdW-DF2 and vdW-DF2 each relaxed the lowest structure and its references again, with no search of its own (so a looser form may be lower in it) and with the slab scaled to its own lattice, at 510 eV (570 for vdW-DF2). The free adsorbate is in a box, at Γ with 0.01 eV of smearing. The DFT code's cutoffs are the middle of a smooth edge, and its single points have its search for lower electronic states. The slab's runs have no spin."}, "known_errors": {"beyond DFT": "This sort of face and adsorbate is unchecked against measurements. In tests of convergence alone, a finer mesh or a higher response cutoff moved the RPA by 0.01 eV (1%) on average.", "the functionals": "Against 5 measured energies of small molecules on RuO₂, IrO₂ and TiN, r²SCAN+rVV10 failed our check. It missed them by 0.47 eV on average (41% of their mean), mostly binding too strongly. The other methods' errors in the energies were 31% in rev-vdW-DF2, 17% in vdW-DF2 and 36% in RPBE. Against the RPA on its own structures, on Cu, Ru, Mo and TiN, r²SCAN+rVV10 bound molecules more strongly by 0.42 eV on average (44%, in 38 cases), and atoms and radicals by 0.45 eV (12%, in 17). rev-vdW-DF2 did so by 21% and 13%. In 70 random cases, two searches that were at least as thorough as this one differed by over 0.05 eV in five (by up to 1.2 eV, or about 50%), and in a sixth only one of them found a minimum with the molecule whole. So a lower structure is missed in a few per cent or more. In 25 cases, 1.3 to 2 times the area moved the energy by 0.02 eV on average (1%), and 0.19 at most. On ten metallic faces two more held layers moved CO's and O's energies by 0.06 eV on average (2%), and by 0.13 at most. "}, "notes": ["Real cubic TaN has vacancies. This perfect, thin slab distorts, which lifts one top N in four and lowers the energy by about 0.17 eV for each top Ta. That pattern is this cell's, not a measured one, and an adsorbate can change it.", "The energies here count from a higher, metastable form.", "In r²SCAN+rVV10 the search also met a lower product of a reaction, so the whole adsorbate is at best metastable."], "adsorption_energy_eV": {"RPA": -1.7, "r²SCAN+rVV10": -2.01, "rev-vdW-DF2": -1.68}, "agreement": "All the methods agree on the sign.", "structure": {"about": "In Å, from the slab's nearest atom, with z along the outward normal.", "cell_ang": [[12.409, 0.0, 0.0], [0.0, 12.409, 0.0], [0.0, 0.0, 26.0]], "adsorbate": ["C -0.21 0.08 2.54", "C 0.66 0.15 1.31", "O 1.48 1.20 1.22", "O 1.52 -1.15 1.29", "H 0.40 0.14 3.44", "H -0.79 -0.84 2.54", "H -0.90 0.94 2.52", "H 2.39 -0.88 1.63"], "nearest_atoms_of_the_slab": ["N 0.00 0.00 0.00", "Ta 1.51 1.47 -0.83", "Ta 1.51 -1.41 -0.92", "N 3.20 0.02 -0.92", "N 0.08 3.14 -0.73", "N 0.09 -3.09 -0.70", "N 3.17 3.12 -0.88", "Ta -1.36 1.46 -0.99", "N 3.18 -3.07 -0.89", "Ta -1.37 -1.44 -0.99", "Ta 4.86 -1.64 -0.99"]}, "run_times": ["the RPA on PBEsol's orbitals, in the DFT code, 2 runs (96 to 104 atoms): 456 to 459 s each on one H200.", "the RPA on PBEsol's orbitals, for the free adsorbate, in the DFT code (8 atoms): 24 s on one H100."]}